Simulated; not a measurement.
{"pair": "Fe–Lu", "atomic_numbers": [26, 71], "series": ["Short-range repulsion between Fe and another atom", "Short-range repulsion between Lu and another atom"], "about": "The energy of two neutral atoms as they're pushed together, over that of the separate atoms in the same method. It sets how an ion scatters and slows in plasma etching, sputtering and implantation. Each value is that of the lowest electronic state found with the nuclei at rest. A real collision can be too fast to stay in that state, and can eject electrons, and in a solid the neighbours change the last few eV.", "method": "All-electron calculations in PySCF, spin-unrestricted, with scalar relativity (spin-free X2C), Gaussian nuclei, density fitting and no spin–orbit coupling. The basis is Dyall's uncontracted all-electron triple-zeta one, to which we added even-tempered diffuse functions, and d and f functions in its gaps. It has no counterpoise correction. Of the functionals, r²SCAN is the main one, and only ωB97M-V has a term for dispersion.", "search": "At each distance r²SCAN searched the spins and the numbers of filled σ, π, δ and φ orbitals, in the like double-zeta basis, with real orbitals and the symmetry C2v. It moved one electron at a time, tried the neighbouring distances' configurations and orbitals, and tried opposite spins on the two atoms. The other methods ranked up to twelve of its configurations within 2 eV of its lowest, in that basis. Its own lowest few and each of theirs were then run in the triple-zeta basis, where each method gives its lowest. They all start from r²SCAN's orbitals, so they can miss a state that it puts higher or lacks, as where Hartree–Fock would part the two spins further, or slide into another of the same symmetry. No solution's stability was tested, so one may be a saddle point, and too high. For each free atom, up to eight within 2 eV were run in every method. A d-block atom was also run from every high-spin filling of its s and d orbitals, and of their hybrids. Under about 100 eV, Hartree–Fock then made a like search of its own for the pair, and gives the lower of its two results. MP2 and CCSD(T) weren't run on that search's states.", "correlated_methods": "CCSD(T) is unrestricted MP2 in the triple-zeta basis, plus the difference between CCSD(T) and MP2 in the double-zeta one, without its highest empty orbitals. For the pair it's the lowest over the configurations that are lowest in r²SCAN, ωB97M-V or MP2. A run with an amplitude over 0.6 has broken down, and isn't counted, for the pair or for an atom. CCSD(T) also needs the same Hartree–Fock determinant in both bases. So under 100 eV it isn't given where a jump in the difference between their MP2 correlation energies suggests otherwise, as at about 0.2% of points. MP2 and CCSD(T) correlate the outer 31 of the 97 electrons, and are given only at distances where a gap still lies between those and the rest. In MP2 tests of four heavy pairs that freeze shallow shells, that raised the repulsion by up to 4% at 20 to 110 eV, and by up to 16% at a few eV.", "formulas": "ZBL, Kr–C and Molière aren't calculations of this pair. They're the general screened Coulomb formulas that simulators of sputtering and implantation use, with the last two on Firsov's screening length, as in SDTrimSP's manual (Mutzke et al., report IPP 2019-02).", "numerical_checks": "A sample of 89 pairs was searched again, about twice as widely. Atoms with open d shells are the hardest to search, and there is one such atom in 39 of those pairs, and two in 14. Of the sample's 1845 distances, the second search was over 0.05 eV lower at 5 (at worst by 0.08 eV, for Mg–La at 2.2 Å, or 4% of its energy of 2.11 eV), and the first at 4 (at worst by 0.12 eV, for Br–Zr at 2 Å, or 7.1% of its energy of -1.67 eV). At 24 test geometries of 12 pairs, a much finer grid, exact integrals on the same density, and dropping fewer nearly dependent functions each moved r²SCAN's repulsion by at most 0.004 eV, and at most 0.7%.", "lab_check": "This sort of pair hasn't been checked against measurements, which we have only for pairs of noble gases. Pairs of noble gases missed our check against 26 curves of 14 pairs, which were fitted to the scattering of fast beams between 1954 and 1974, and mostly come from one review (Leonas, Sov. Phys. Usp. 15, 266 (1973)). At the middles of those curves, from 0.4 to 78 eV, r²SCAN's closest approach is off by a mean 5.4% (the mark was 5%, the signed mean is +3.7% and the worst 13%), CCSD(T)'s by 5.4% and the ZBL formula's by 9.7%. In its changes between pairs, of a mean 0.61 Å, r²SCAN is off by 21% (the mark was a third), with the right sign in 219 of the 222 over 0.1 Å.", "doubts": ["Some of these results are doubtful; see the notes after them."], "free_atoms_in_r²SCAN": {"Fe": {"spin": 4, "highest_filled_level_eV": -4.53}, "Lu": {"spin": 1, "highest_filled_level_eV": -2.62}}, "energies_eV": [{"distance_Å": 0.3, "r²SCAN": 10128.6, "LDA": 10110.8, "PBE0": 10123.6, "ωB97M-V": 10128.8, "Hartree–Fock": 10124.7, "MP2": 10132.1, "CCSD(T)": 10130.1, "ZBL": 11102.7, "Kr–C": 10334.4, "Molière": 11043.0}, {"distance_Å": 0.35, "r²SCAN": 6715.4, "LDA": 6701.0, "PBE0": 6711.7, "ωB97M-V": 6716.5, "Hartree–Fock": 6713.2, "MP2": 6721.1, "CCSD(T)": 6719.2, "ZBL": 7425.6, "Kr–C": 6885.4, "Molière": 7705.7}, {"distance_Å": 0.4, "r²SCAN": 4531.1, "LDA": 4520.0, "PBE0": 4528.9, "ωB97M-V": 4532.6, "Hartree–Fock": 4529.8, "MP2": 4535.5, "CCSD(T)": 4534.3, "ZBL": 5140.9, "Kr–C": 4738.3, "Molière": 5543.0}, {"distance_Å": 0.45, "r²SCAN": 3133.3, "LDA": 3123.9, "PBE0": 3131.7, "ωB97M-V": 3134.3, "Hartree–Fock": 3132.7, "ZBL": 3658.8, "Kr–C": 3347.0, "Molière": 4074.3}, {"distance_Å": 0.5, "r²SCAN": 2226.6, "LDA": 2218.5, "PBE0": 2225.6, "ωB97M-V": 2227.9, "Hartree–Fock": 2227.6, "ZBL": 2663.2, "Kr–C": 2416.0, "Molière": 3042.7}, {"distance_Å": 0.6, "r²SCAN": 1190.8, "LDA": 1184.6, "PBE0": 1190.8, "ωB97M-V": 1192.8, "Hartree–Fock": 1195.2, "ZBL": 1486.8, "Kr–C": 1326.0, "Molière": 1755.0}, {"distance_Å": 0.7, "r²SCAN": 650.6, "LDA": 645.5, "PBE0": 651.4, "ωB97M-V": 653.1, "Hartree–Fock": 658.3, "ZBL": 874.9, "Kr–C": 767.3, "Molière": 1044.3}, {"distance_Å": 0.8, "r²SCAN": 357.7, "LDA": 353.6, "PBE0": 358.8, "ωB97M-V": 360.2, "Hartree–Fock": 365.9, "MP2": 355.7, "CCSD(T)": 359.6, "ZBL": 535.3, "Kr–C": 461.5, "Molière": 635.0}, {"distance_Å": 0.9, "r²SCAN": 201.6, "LDA": 198.1, "PBE0": 202.9, "ωB97M-V": 204.0, "Hartree–Fock": 210.4, "MP2": 198.9, "CCSD(T)": 203.2, "ZBL": 337.7, "Kr–C": 285.6, "Molière": 392.3}, {"distance_Å": 1.0, "r²SCAN": 116.4, "LDA": 113.2, "PBE0": 117.8, "ωB97M-V": 118.7, "Hartree–Fock": 126.0, "MP2": 113.2, "CCSD(T)": 118.0, "ZBL": 218.6, "Kr–C": 180.5, "Molière": 245.5}, {"distance_Å": 1.1, "r²SCAN": 67.81, "LDA": 64.69, "PBE0": 69.26, "ωB97M-V": 70.13, "Hartree–Fock": 78.14, "MP2": 64.29, "CCSD(T)": 69.53, "ZBL": 144.6, "Kr–C": 115.9, "Molière": 155.1}, {"distance_Å": 1.2, "r²SCAN": 39.09, "LDA": 36.0, "PBE0": 40.57, "ωB97M-V": 41.39, "Hartree–Fock": 49.98, "MP2": 35.11, "CCSD(T)": 40.83, "ZBL": 97.61, "Kr–C": 75.29, "Molière": 98.87}, {"distance_Å": 1.3, "r²SCAN": 21.87, "LDA": 18.83, "PBE0": 23.38, "ωB97M-V": 24.18, "Hartree–Fock": 33.13, "MP2": 17.65, "CCSD(T)": 23.56, "ZBL": 67.07, "Kr–C": 49.39, "Molière": 63.45}, {"distance_Å": 1.4, "r²SCAN": 11.69, "LDA": 8.7, "PBE0": 13.22, "ωB97M-V": 14.02, "Hartree–Fock": 22.43, "MP2": 8.099, "CCSD(T)": 13.31, "ZBL": 46.84, "Kr–C": 32.65, "Molière": 40.96}, {"distance_Å": 1.5, "r²SCAN": 5.859, "LDA": 2.932, "PBE0": 7.394, "ωB97M-V": 8.186, "Hartree–Fock": 15.65, "MP2": 3.244, "CCSD(T)": 7.436, "ZBL": 33.21, "Kr–C": 21.72, "Molière": 26.58}, {"distance_Å": 1.6, "r²SCAN": 2.692, "LDA": -0.164, "PBE0": 4.076, "ωB97M-V": 4.79, "Hartree–Fock": 11.33, "MP2": 2.394, "CCSD(T)": 4.484, "ZBL": 23.87, "Kr–C": 14.52, "Molière": 17.33}, {"distance_Å": 1.8, "r²SCAN": -0.626, "LDA": -2.926, "PBE0": 0.707, "ωB97M-V": 1.382, "Hartree–Fock": 6.357, "MP2": 2.384, "CCSD(T)": 0.957, "ZBL": 12.77, "Kr–C": 6.57, "Molière": 7.444}, {"distance_Å": 2.0, "r²SCAN": -1.387, "LDA": -3.516, "PBE0": -0.352, "ωB97M-V": 0.258, "Hartree–Fock": 3.356, "MP2": 1.352, "CCSD(T)": -0.278, "ZBL": 7.111, "Kr–C": 3.013, "Molière": 3.238}], "closest_approach": {"about": "The turning point of a head-on collision with that energy in the centre-of-mass frame, by interpolating each method's energies.", "values": [{"energy_eV": 1, "distance_Å": {"r²SCAN": 1.673, "LDA": 1.555, "PBE0": 1.77, "ωB97M-V": 1.844, "CCSD(T)": 1.796, "ZBL": 2.743, "Kr–C": 2.287, "Molière": 2.286}, "formulas'_errors_in_%_of_r²SCAN's_distance": {"ZBL": 64.0, "Kr–C": 36.7, "Molière": 36.7}, "of_the_methods_but_Hartree–Fock": {"spread_in_%_of_r²SCAN's_distance": 17.3, "against_ZBL": "all stop the atoms closer together"}}, {"energy_eV": 3, "distance_Å": {"r²SCAN": 1.588, "LDA": 1.498, "PBE0": 1.644, "ωB97M-V": 1.68, "MP2": 1.517, "CCSD(T)": 1.664, "ZBL": 2.315, "Kr–C": 2.001, "Molière": 2.018}, "formulas'_errors_in_%_of_r²SCAN's_distance": {"ZBL": 45.8, "Kr–C": 26.0, "Molière": 27.1}, "of_the_methods_but_Hartree–Fock": {"spread_in_%_of_r²SCAN's_distance": 11.4, "against_ZBL": "all stop the atoms closer together"}}, {"energy_eV": 10, "distance_Å": {"r²SCAN": 1.424, "LDA": 1.384, "PBE0": 1.448, "ωB97M-V": 1.463, "Hartree–Fock": 1.642, "MP2": 1.374, "CCSD(T)": 1.448, "ZBL": 1.882, "Kr–C": 1.694, "Molière": 1.73}, "formulas'_errors_in_%_of_r²SCAN's_distance": {"ZBL": 32.2, "Kr–C": 19.0, "Molière": 21.5}, "of_the_methods_but_Hartree–Fock": {"spread_in_%_of_r²SCAN's_distance": 6.2, "against_ZBL": "all stop the atoms closer together"}}, {"energy_eV": 30, "distance_Å": {"r²SCAN": 1.246, "LDA": 1.229, "PBE0": 1.255, "ωB97M-V": 1.26, "Hartree–Fock": 1.325, "MP2": 1.224, "CCSD(T)": 1.256, "ZBL": 1.53, "Kr–C": 1.421, "Molière": 1.472}, "formulas'_errors_in_%_of_r²SCAN's_distance": {"ZBL": 22.8, "Kr–C": 14.0, "Molière": 18.1}, "of_the_methods_but_Hartree–Fock": {"spread_in_%_of_r²SCAN's_distance": 2.9, "against_ZBL": "all stop the atoms closer together"}}, {"energy_eV": 100, "distance_Å": {"r²SCAN": 1.028, "LDA": 1.022, "PBE0": 1.031, "ωB97M-V": 1.032, "Hartree–Fock": 1.047, "MP2": 1.022, "CCSD(T)": 1.031, "ZBL": 1.194, "Kr–C": 1.134, "Molière": 1.197}, "formulas'_errors_in_%_of_r²SCAN's_distance": {"ZBL": 16.1, "Kr–C": 10.3, "Molière": 16.5}, "of_the_methods_but_Hartree–Fock": {"spread_in_%_of_r²SCAN's_distance": 1.0, "against_ZBL": "all stop the atoms closer together"}}, {"energy_eV": 300, "distance_Å": {"r²SCAN": 0.83, "LDA": 0.828, "PBE0": 0.831, "ωB97M-V": 0.832, "Hartree–Fock": 0.835, "MP2": 0.83, "CCSD(T)": 0.832, "ZBL": 0.927, "Kr–C": 0.89, "Molière": 0.957}, "formulas'_errors_in_%_of_r²SCAN's_distance": {"ZBL": 11.6, "Kr–C": 7.1, "Molière": 15.3}, "of_the_methods_but_Hartree–Fock": {"spread_in_%_of_r²SCAN's_distance": 0.5, "against_ZBL": "all stop the atoms closer together"}}, {"energy_eV": 1000, "distance_Å": {"r²SCAN": 0.629, "LDA": 0.628, "PBE0": 0.629, "ωB97M-V": 0.629, "Hartree–Fock": 0.63, "ZBL": 0.674, "Kr–C": 0.651, "Molière": 0.709}, "formulas'_errors_in_%_of_r²SCAN's_distance": {"ZBL": 7.2, "Kr–C": 3.5, "Molière": 12.7}, "of_the_methods_but_Hartree–Fock": {"spread_in_%_of_r²SCAN's_distance": 0.2, "against_ZBL": "all stop the atoms closer together"}}, {"energy_eV": 3000, "distance_Å": {"r²SCAN": 0.4562, "LDA": 0.4557, "PBE0": 0.4561, "ωB97M-V": 0.4562, "Hartree–Fock": 0.4562, "ZBL": 0.4809, "Kr–C": 0.4665, "Molière": 0.502}, "formulas'_errors_in_%_of_r²SCAN's_distance": {"ZBL": 5.4, "Kr–C": 2.3, "Molière": 10.2}, "of_the_methods_but_Hartree–Fock": {"spread_in_%_of_r²SCAN's_distance": 0.1, "against_ZBL": "all stop the atoms closer together"}}]}, "momentum_transfer_cross_section": {"about": "The classical scattering integral of 1 − cos θ over the impact area, at that energy in the centre-of-mass frame, by our own quadrature. A calculated curve counts only where it's positive, so the pair's attraction is left out. The nuclear stopping is the energy that the moving atom loses to one at rest, integrated over the impact area, and so is that area times half its loss in a head-on collision. It's for the elements' mean masses, and leaves out electronic stopping.", "values": [{"energy_eV": 100, "area_Å²": {"r²SCAN": 3.76, "LDA": 3.72, "PBE0": 3.78, "ωB97M-V": 3.79, "CCSD(T)": 3.78, "ZBL": 5.19, "Kr–C": 4.63, "Molière": 5.1}, "formulas'_errors_in_%_of_r²SCAN's_area": {"ZBL": 37.9, "Kr–C": 23.1, "Molière": 35.5}, "nuclear_stopping": {"Fe on Lu": {"energy_in_the_laboratory_eV": 132, "eV_Å²": {"r²SCAN": 182.0, "ZBL": 251.0}}, "Lu on Fe": {"energy_in_the_laboratory_eV": 413, "eV_Å²": {"r²SCAN": 571.0, "ZBL": 787.0}}}}, {"energy_eV": 300, "area_Å²": {"r²SCAN": 2.51, "LDA": 2.5, "PBE0": 2.51, "ωB97M-V": 2.51, "CCSD(T)": 2.51, "ZBL": 3.2, "Kr–C": 2.94, "Molière": 3.35}, "formulas'_errors_in_%_of_r²SCAN's_area": {"ZBL": 27.5, "Kr–C": 17.1, "Molière": 33.6}, "nuclear_stopping": {"Fe on Lu": {"energy_in_the_laboratory_eV": 396, "eV_Å²": {"r²SCAN": 364.0, "ZBL": 464.0}}, "Lu on Fe": {"energy_in_the_laboratory_eV": 1240, "eV_Å²": {"r²SCAN": 1140.0, "ZBL": 1450.0}}}}, {"energy_eV": 1000, "area_Å²": {"r²SCAN": 1.49, "LDA": 1.49, "PBE0": 1.49, "ωB97M-V": 1.49, "ZBL": 1.75, "Kr–C": 1.63, "Molière": 1.92}, "formulas'_errors_in_%_of_r²SCAN's_area": {"ZBL": 17.6, "Kr–C": 9.4, "Molière": 29.1}, "nuclear_stopping": {"Fe on Lu": {"energy_in_the_laboratory_eV": 1319, "eV_Å²": {"r²SCAN": 721.0, "ZBL": 848.0}}, "Lu on Fe": {"energy_in_the_laboratory_eV": 4133, "eV_Å²": {"r²SCAN": 2260.0, "ZBL": 2660.0}}}}, {"energy_eV": 3000, "area_Å²": {"r²SCAN": 0.828, "LDA": 0.826, "PBE0": 0.828, "ωB97M-V": 0.828, "ZBL": 0.929, "Kr–C": 0.872, "Molière": 1.03}, "formulas'_errors_in_%_of_r²SCAN's_area": {"ZBL": 12.3, "Kr–C": 5.3, "Molière": 24.3}, "nuclear_stopping": {"Fe on Lu": {"energy_in_the_laboratory_eV": 3958, "eV_Å²": {"r²SCAN": 1200.0, "ZBL": 1350.0}}, "Lu on Fe": {"energy_in_the_laboratory_eV": 12399, "eV_Å²": {"r²SCAN": 3770.0, "ZBL": 4230.0}}}}]}, "electronic_states": {"about": "In r²SCAN. The screening is the energy as a share of the bare nuclei's repulsion. The spin is the excess of electrons with one spin over those with the other, or 2S. Where S² is well over S(S + 1), the determinant mixes several spin states, and its spin needn't be the true ground state's. Other methods' spins are given where their lowest configuration's differs. A dipole is positive if the second atom's end is. The next configuration's energy is over the lowest's, and is given only where one that was run lies within 1 eV. It has to differ in its numbers of σ, π, δ or φ electrons, or of doubly filled orbitals.", "values": [{"distance_Å": 0.3, "screening": 0.114, "electrons": "35 σ, 42 π, 16 δ, 4 φ", "spin": 3, "S²": 3.76, "highest_filled_level_eV": -5.47, "dipole_D": 0.0, "spin_in_other_methods": {"LDA": 1, "ωB97M-V": 1, "CCSD(T)": 1}, "next_configuration_eV": 0.42, "starts_tried": 11}, {"distance_Å": 0.35, "screening": 0.0884, "electrons": "35 σ, 42 π, 16 δ, 4 φ", "spin": 3, "S²": 3.76, "highest_filled_level_eV": -5.65, "dipole_D": 0.67, "next_configuration_eV": 0.79, "starts_tried": 17}, {"distance_Å": 0.4, "screening": 0.0682, "electrons": "35 σ, 42 π, 16 δ, 4 φ", "spin": 3, "S²": 3.75, "highest_filled_level_eV": -5.38, "dipole_D": 0.15, "next_configuration_eV": 0.58, "starts_tried": 17}, {"distance_Å": 0.45, "screening": 0.053, "electrons": "36 σ, 41 π, 16 δ, 4 φ", "spin": 1, "S²": 0.77, "highest_filled_level_eV": -4.07, "dipole_D": -1.8, "next_configuration_eV": 0.44, "starts_tried": 18}, {"distance_Å": 0.5, "screening": 0.0419, "electrons": "37 σ, 40 π, 16 δ, 4 φ", "spin": 1, "S²": 0.76, "highest_filled_level_eV": -4.07, "dipole_D": 0.19, "next_configuration_eV": 0.22, "starts_tried": 18}, {"distance_Å": 0.6, "screening": 0.0269, "electrons": "37 σ, 40 π, 16 δ, 4 φ", "spin": 1, "S²": 0.75, "highest_filled_level_eV": -3.34, "dipole_D": 0.81, "next_configuration_eV": 0.48, "starts_tried": 8}, {"distance_Å": 0.7, "screening": 0.0171, "electrons": "37 σ, 40 π, 16 δ, 4 φ", "spin": 1, "S²": 0.75, "highest_filled_level_eV": -2.57, "dipole_D": 3.74, "next_configuration_eV": 0.69, "starts_tried": 8}, {"distance_Å": 0.8, "screening": 0.0108, "electrons": "37 σ, 40 π, 16 δ, 4 φ", "spin": 1, "S²": 0.75, "highest_filled_level_eV": -2.69, "dipole_D": 2.64, "next_configuration_eV": 0.95, "starts_tried": 6}, {"distance_Å": 0.9, "screening": 0.00683, "electrons": "37 σ, 40 π, 16 δ, 4 φ", "spin": 1, "S²": 0.75, "highest_filled_level_eV": -2.82, "dipole_D": 2.03, "starts_tried": 6}, {"distance_Å": 1.0, "screening": 0.00438, "electrons": "37 σ, 40 π, 16 δ, 4 φ", "spin": 1, "S²": 0.76, "highest_filled_level_eV": -2.87, "dipole_D": 2.08, "starts_tried": 7}, {"distance_Å": 1.1, "screening": 0.00281, "electrons": "37 σ, 40 π, 16 δ, 4 φ", "spin": 1, "S²": 0.76, "highest_filled_level_eV": -2.92, "dipole_D": 2.17, "starts_tried": 8}, {"distance_Å": 1.2, "screening": 0.00176, "electrons": "37 σ, 40 π, 16 δ, 4 φ", "spin": 1, "S²": 0.76, "highest_filled_level_eV": -3.02, "dipole_D": 2.12, "starts_tried": 13}, {"distance_Å": 1.3, "screening": 0.00107, "electrons": "37 σ, 40 π, 16 δ, 4 φ", "spin": 1, "S²": 0.76, "highest_filled_level_eV": -3.16, "dipole_D": 1.9, "starts_tried": 14}, {"distance_Å": 1.4, "screening": 0.000616, "electrons": "37 σ, 40 π, 16 δ, 4 φ", "spin": 1, "S²": 0.76, "highest_filled_level_eV": -3.36, "dipole_D": 1.62, "starts_tried": 14}, {"distance_Å": 1.5, "screening": 0.000331, "electrons": "37 σ, 40 π, 16 δ, 4 φ", "spin": 1, "S²": 0.76, "highest_filled_level_eV": -3.61, "dipole_D": 1.41, "spin_in_other_methods": {"Hartree–Fock": 3}, "next_configuration_eV": 0.76, "starts_tried": 14}, {"distance_Å": 1.6, "screening": 0.000162, "electrons": "37 σ, 40 π, 16 δ, 4 φ", "spin": 1, "S²": 0.77, "highest_filled_level_eV": -3.21, "dipole_D": 1.34, "spin_in_other_methods": {"Hartree–Fock": 3}, "next_configuration_eV": 0.05, "starts_tried": 18}, {"distance_Å": 1.8, "screening": -4.24e-05, "electrons": "38 σ, 40 π, 15 δ, 4 φ", "spin": 1, "S²": 1.03, "highest_filled_level_eV": -3.59, "dipole_D": 0.84, "spin_in_other_methods": {"Hartree–Fock": 3, "MP2": 3}, "next_configuration_eV": 0.73, "starts_tried": 21}, {"distance_Å": 2.0, "screening": -0.000104, "electrons": "38 σ, 40 π, 15 δ, 4 φ", "spin": 1, "S²": 1.25, "highest_filled_level_eV": -3.04, "dipole_D": 1.31, "spin_in_other_methods": {"PBE0": 3, "ωB97M-V": 3, "Hartree–Fock": 3, "MP2": 3}, "next_configuration_eV": 0.22, "starts_tried": 20}]}, "convergence_with_the_basis": [{"distance_Å": 0.45, "r²SCAN_eV": {"double_zeta": 3176.9, "triple_zeta": 3133.3, "quadruple_zeta": 3129.5}, "triple_over_quadruple_in_%": 0.1}, {"distance_Å": 0.8, "r²SCAN_eV": {"double_zeta": 364.7, "triple_zeta": 357.7, "quadruple_zeta": 356.8}, "triple_over_quadruple_in_%": 0.3}, {"distance_Å": 1.2, "r²SCAN_eV": {"double_zeta": 39.63, "triple_zeta": 39.09, "quadruple_zeta": 38.86}, "triple_over_quadruple_in_%": 0.6}, {"distance_Å": 1.6, "r²SCAN_eV": {"double_zeta": 2.685, "triple_zeta": 2.692, "quadruple_zeta": 2.662}, "triple_over_quadruple_in_%": 1.1}], "against_VASP": {"about": "How close VASP's PAW files can come. These are other runs than those above: r²SCAN without spin and with Fermi smearing of 0.3 eV, for the pair and its atoms, so that both codes treat spin and occupations alike. The values are free energies. VASP had its PBE-made files, a cubic box of 11 Å and the stated cutoff. Its error is against PySCF with all electrons, and includes those of its frozen cores, its overlapping spheres, its cutoff and its box, and that of PySCF's basis. The box's reached 3.5% in tests with Cs, at 3 eV. VASP's error is given as a percentage only where the all-electron repulsion is over 3 eV. A null is a run that didn't converge or finish, as VASP's may not where its spheres overlap far.", "values": [{"distance_Å": 1.0, "all_electrons_eV": 113.7, "VASP_eV": {"Fe and Lu_3 at 400 eV": 86.5, "Fe_pv and Lu at 400 eV": 205.8, "Fe_sv_GW and Lu at 900 eV": 271.4}, "error_in_%": {"Fe and Lu_3 at 400 eV": -23.9, "Fe_pv and Lu at 400 eV": 81.1, "Fe_sv_GW and Lu at 900 eV": 138.7}}, {"distance_Å": 1.1, "all_electrons_eV": 65.12, "VASP_eV": {"Fe and Lu_3 at 400 eV": 51.28, "Fe_pv and Lu at 400 eV": 120.2, "Fe_sv_GW and Lu at 900 eV": 158.8}, "error_in_%": {"Fe and Lu_3 at 400 eV": -21.3, "Fe_pv and Lu at 400 eV": 84.6, "Fe_sv_GW and Lu at 900 eV": 143.9}}, {"distance_Å": 1.2, "all_electrons_eV": 36.39, "VASP_eV": {"Fe and Lu_3 at 400 eV": 29.02, "Fe_pv and Lu at 400 eV": 68.45, "Fe_sv_GW and Lu at 900 eV": 87.95}, "error_in_%": {"Fe and Lu_3 at 400 eV": -20.3, "Fe_pv and Lu at 400 eV": 88.1, "Fe_sv_GW and Lu at 900 eV": 141.7}}, {"distance_Å": 1.3, "all_electrons_eV": 19.18, "VASP_eV": {"Fe and Lu_3 at 400 eV": 15.24, "Fe_pv and Lu at 400 eV": 36.86, "Fe_sv_GW and Lu at 900 eV": 44.95}, "error_in_%": {"Fe and Lu_3 at 400 eV": -20.6, "Fe_pv and Lu at 400 eV": 92.1, "Fe_sv_GW and Lu at 900 eV": 134.3}}, {"distance_Å": 1.4, "all_electrons_eV": 8.998, "VASP_eV": {"Fe and Lu_3 at 400 eV": 6.961, "Fe_pv and Lu at 400 eV": 18.49, "Fe_sv_GW and Lu at 900 eV": 20.91}, "error_in_%": {"Fe and Lu_3 at 400 eV": -22.6, "Fe_pv and Lu at 400 eV": 105.5, "Fe_sv_GW and Lu at 900 eV": 132.4}}, {"distance_Å": 1.5, "all_electrons_eV": 3.128, "VASP_eV": {"Fe and Lu_3 at 400 eV": 2.15, "Fe_pv and Lu at 400 eV": 8.248, "Fe_sv_GW and Lu at 900 eV": 8.408}, "error_in_%": {"Fe and Lu_3 at 400 eV": -31.3, "Fe_pv and Lu at 400 eV": 163.7, "Fe_sv_GW and Lu at 900 eV": 168.8}}, {"distance_Å": 1.6, "all_electrons_eV": -0.179, "VASP_eV": {"Fe and Lu_3 at 400 eV": -0.584, "Fe_pv and Lu at 400 eV": 2.625, "Fe_sv_GW and Lu at 900 eV": 2.136}}, {"distance_Å": 1.8, "all_electrons_eV": null, "VASP_eV": {"Fe and Lu_3 at 400 eV": -3.042, "Fe_pv and Lu at 400 eV": -2.218, "Fe_sv_GW and Lu at 900 eV": -2.564}}, {"distance_Å": 2.0, "all_electrons_eV": -3.689, "VASP_eV": {"Fe and Lu_3 at 400 eV": -3.736, "Fe_pv and Lu at 400 eV": -3.468, "Fe_sv_GW and Lu at 900 eV": -3.561}}, {"distance_Å": 2.2, "all_electrons_eV": -3.545, "VASP_eV": {"Fe and Lu_3 at 400 eV": -3.592, "Fe_pv and Lu at 400 eV": -3.449, "Fe_sv_GW and Lu at 900 eV": -3.479}}]}, "notes_on_the_results": {"doubts": ["At 1.4, 1.5, 1.6, 1.8, 2 Å a coupled-cluster amplitude is over 0.25, so one determinant describes the pair poorly, and MP2 and CCSD(T) are less sure there.", "At 1.2, 1.3, 1.4, 1.5, 1.6, 2 Å MP2 is over 1.5 eV and over 10% from CCSD(T), so its second order isn't enough there."]}, "run_times": ["a free atom's levels in PySCF, in r²SCAN and then Hartree–Fock, to choose its frozen core, 2 runs (1 atoms): 9 to 18 s each on 16 vCPUs (AMD EPYC).", "all-electron runs of a free atom in PySCF: a search of its configurations in r²SCAN, and then LDA, PBE0, ωB97M-V, Hartree–Fock, MP2 and CCSD(T), 2 runs (1 atoms): 88 to 147 s each on 16 vCPUs (AMD EPYC).", "all-electron runs of the pair at each distance in PySCF: a search of its configurations in r²SCAN, and then LDA, PBE0, ωB97M-V, Hartree–Fock, MP2 and CCSD(T) (2 atoms): 15,047 s on 32 vCPUs (AMD EPYC).", "a search of the pair's configurations, in all-electron Hartree–Fock in PySCF (2 atoms): 10,722 s on 16 vCPUs (AMD EPYC).", "all-electron runs of a free atom in PySCF, from each high-spin filling of its s and d orbitals: r²SCAN, LDA, PBE0, ωB97M-V, Hartree–Fock, MP2 and CCSD(T), 2 runs (1 atoms): 106 to 289 s each on 16 vCPUs (AMD EPYC, Intel Xeon).", "all-electron r²SCAN single points without spin in PySCF, of the pair and its atoms (2 atoms): 491 s on 16 vCPUs (Intel Xeon)."]}